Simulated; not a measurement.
{"formula": "Dy2O3", "space_group": "Ia-3", "property": "a dopant's or impurity's charge states, levels and formation energy", "of": {"defect": "interstitial B"}, "series": ["Guests between the atoms in Dy2O3 (Ia-3)", "B between the atoms in different crystals"], "results": {"r²SCAN": {"method": {"name": "r²SCAN supercell at one k-point, searched from several starting structures in PBEsol, corrected for its size, and set against HSE06's band edges, with the energies of the states that are stable or nearly so from a larger supercell of 160 atoms", "program": "VASP 6.6.1 for the supercells and the alignment of the band edges, and our DFT code for the host's permittivities, gap in HSE06 and competing phases, with our own scripts for the search, the relaxations and the size correction", "known_error": "As it's run here, against 10 measured levels of interstitials (all in Si or Ge), this method was 0.08 eV off on average, or 7% of the gap (18% at worst), where guessing mid-gap is 27% off. Any that it didn't find in the gap (2) count as at its edge. That passed our mark. The tests of the method as it's run here weren't blind: the calculation, and our rules for which values count, were refined after results on those cases had been seen, though nothing was fitted to them. Formation energies were checked only for 8 interstitial 3d metals in Si, and were 0.43 eV (16%) from measured ones on average, and mostly too low.", "formation_energies": "They are VASP's, all lowered by 0.16 eV, which is our DFT code's difference from it on single points at a charge of +3, each with its own elements. That is because VASP's PAW files here are lighter. For these runs in our DFT code, VASP's structures were stretched evenly by 0.67% in length, to its own lattice for this crystal."}, "values": {"host_band_gap_in_HSE06_eV": 5.45, "stable_charges": null, "transition_levels": [{"charges": "+3/+2", "above_valence_band_eV": null, "below_conduction_band_eV": null}, {"charges": "+2/+1", "above_valence_band_eV": null, "below_conduction_band_eV": null}, {"charges": "+1/0", "above_valence_band_eV": 4.51, "below_conduction_band_eV": 0.94}, {"charges": "0/-2", "above_valence_band_eV": 4.9, "below_conduction_band_eV": 0.55}], "formation_energy_with_fermi_level_at_valence_band_top_eV": {"+3": -8.66, "+2": null, "+1": -0.96, "0": 3.55, "-1": 8.46, "-2": 13.35, "-3": 18.87}, "formation_energy_with_fermi_level_in_mid_gap_eV": null, "growth_for_these_energies": {"chemical_potentials_from_elements_at_0_K_eV": {"B": 0.0}}, "unpaired_electrons": {"+3": 0, "+2": 1, "+1": 0, "0": 1, "-2": 1}}, "bader_charges": {"method": "Bader's partition of r²SCAN's density in our DFT code, on VASP's structures and spins, in units of e. They are usually much smaller than formal charges. For these runs in our DFT code, VASP's structures were stretched evenly by 0.67% in length, to its own lattice for this crystal.", "by_the_cell's_charge": {"+3": {"guest": 2.38, "nearest_neighbours": [{"element": "O", "count": 3, "mean_charge": -1.58, "in_the_perfect_crystal": -1.44}]}, "+1": {"guest": 1.01, "nearest_neighbours": [{"element": "O", "count": 2, "mean_charge": -1.59, "in_the_perfect_crystal": -1.44}]}, "0": {"guest": 0.52, "nearest_neighbours": [{"element": "O", "count": 2, "mean_charge": -1.58, "in_the_perfect_crystal": -1.44}]}, "−2": {"guest": -0.59, "nearest_neighbours": [{"element": "O", "count": 1, "mean_charge": -1.55, "in_the_perfect_crystal": -1.44}]}}}, "second_code": {"method": "Our DFT code repeated the stable states in r²SCAN as single points on VASP's structures and spins, with its own PAW files and its own energies of the elements. It then searched each for a lower electronic state, with the spin free and the atoms held. The structures, the band edges, any change in a larger supercell and any hydrogen-like estimate are taken from the first calculation, so those aren't checked. For these runs in our DFT code, VASP's structures were stretched evenly by 0.67% in length, to its own lattice for this crystal. For a localised carrier only the closed shell at its structure was repeated, since its energy is taken from that.", "levels_above_valence_band": {"(+1/0)": {"VASP_eV": 4.51, "dft_eV": 4.49, "difference_as_percent_of_the_gap": -0.3}, "(0/−2)": {"VASP_eV": 4.9, "dft_eV": 4.82, "difference_as_percent_of_the_gap": -1.5}}, "search_by_charge": {"+3": "It found no state more than 0.05 eV lower.", "+1": "It found no state more than 0.05 eV lower.", "0": "It found no state more than 0.05 eV lower.", "−2": "It found no state more than 0.05 eV lower."}}, "g0w0": {"method": "Our DFT code ran G₀W₀ from r²SCAN, without spin–orbit coupling, on the host's own cell, with a k-mesh of 2×2×2, and on the defect's closed shells, with the supercell's 80 sites and one k-point. A closed shell's quasiparticle gives the level with the atoms held, and our own code corrects that for the cell's size, taking its charge as a point. VASP's energy of the relaxation that follows is added where an electron leaves, and subtracted where one arrives. A level that takes several electrons at once is the mean of its steps. These levels weren't converged in the cell's size or checked against measurements, and a d or f level can depend strongly on the functional from which G₀W₀ starts.", "host's_gap_eV": 5.9, "levels": {"(+1/0)": {"r²SCAN's_level_as_percent_of_HSE06's_gap": 83, "G₀W₀'s_level_above_its_valence_band_eV": 4.82, "as_percent_of_its_gap": 82, "steps": [{"from_charge": 1, "to_charge": 0, "G₀W₀'s_level_with_the_atoms_held_eV": 5.83, "r²SCAN's_relaxation_energy_eV": 0.98, "change_in_a_larger_supercell_eV": -0.03}]}}}}, "HSE06": {"method": {"name": "HSE06 supercell at one k-point, with the atoms relaxed from where r²SCAN left them after a search in PBEsol, and corrected for its size, with r²SCAN's changes of energy in a larger supercell of 160 atoms", "program": "Our DFT code, after the semilocal runs in VASP 6.6.1, with our own scripts for the search, the relaxations and the size correction", "known_error": "As it's run here, against 9 measured levels of interstitials (all in Si or Ge), this method was 0.13 eV off on average, or 12% of the gap (28% at worst), where guessing mid-gap is 26% off. Any that it didn't find in the gap (2) count as at its edge. That missed our pass mark, since it lacked over a fifth of the levels. It gave no value for 1 more. The tests of the method as it's run here weren't blind: the calculation, and our rules for which values count, were refined after results on those cases had been seen, though nothing was fitted to them."}, "values": {"host_band_gap_eV": 5.46, "stable_charges": [3, 1, 0, -1, -2, -3], "further_charges_may_be_stable": true, "transition_levels": [{"charges": "+3/+1", "above_valence_band_eV": 3.89, "below_conduction_band_eV": 1.57}, {"charges": "+1/0", "above_valence_band_eV": 4.54, "below_conduction_band_eV": 0.93}, {"charges": "0/-1", "above_valence_band_eV": 4.87, "below_conduction_band_eV": 0.59}, {"charges": "-1/-2", "above_valence_band_eV": 5.05, "below_conduction_band_eV": 0.41}, {"charges": "-2/-3", "above_valence_band_eV": 5.45, "below_conduction_band_eV": 0.01}]}}, "DD-RSH-CAM": {"method": {"name": "DD-RSH-CAM supercell at one k-point, with the atoms relaxed from where r²SCAN left them after a search in PBEsol, and corrected for its size, with r²SCAN's changes of energy in a larger supercell of 160 atoms", "program": "Our DFT code, after the semilocal runs in VASP 6.6.1, with our own scripts for the search, the relaxations and the size correction", "known_error": "As it's run here, against 9 measured levels of interstitials (all in Si or Ge), this method was 0.23 eV off on average, or 20% of the gap (54% at worst), and mostly too high, where guessing mid-gap is 26% off. Any that it didn't find in the gap (2) count as at its edge. That missed our pass mark, since it lacked over a fifth of the levels. It gave no value for 1 more. The tests of the method as it's run here weren't blind: the calculation, and our rules for which values count, were refined after results on those cases had been seen, though nothing was fitted to them."}, "values": {"host_band_gap_eV": 6.73, "stable_charges": [3, 2, 1, 0, -1, -2, -3], "transition_levels": [{"charges": "+3/+2", "above_valence_band_eV": 4.8, "below_conduction_band_eV": 1.92}, {"charges": "+2/+1", "above_valence_band_eV": 5.08, "below_conduction_band_eV": 1.65}, {"charges": "+1/0", "above_valence_band_eV": 5.56, "below_conduction_band_eV": 1.16}, {"charges": "0/-1", "above_valence_band_eV": 5.92, "below_conduction_band_eV": 0.81}, {"charges": "-1/-2", "above_valence_band_eV": 6.03, "below_conduction_band_eV": 0.7}, {"charges": "-2/-3", "above_valence_band_eV": 6.46, "below_conduction_band_eV": 0.26}], "capture_of_a_carrier": {"charge_before": 2, "captures": "hole", "zero_phonon_line_eV": 4.8, "relaxation_energy_eV": 0.99, "mean_phonon_energy_meV": 51, "huang_rhys_factor": 19.2, "classical_barrier_to_nonradiative_capture_eV": 3.7, "emission_peak_if_radiative_eV": 3.82, "emission_width_at_300_K_eV": 0.61}}}}, "agreement": "The functionals HSE06 and DD-RSH-CAM agree that this defect can turn positive (a donor level) or negative (an acceptor level), but not on its charges: in HSE06 it is stable at a charge of +3, +1, 0, −1, −2 and −3; in DD-RSH-CAM at +3, +2, +1, 0, −1, −2 and −3. A level counts here however deep it is, and needn't dope the crystal. Further charges may be stable in HSE06. The defect has no settled list of charges in r²SCAN. Of the levels that can be compared, (−2/−3) differs most: HSE06 and DD-RSH-CAM put it 100% and 96% of the way up their gaps, and differ by 4% of the gap. Levels that aren't settled in r²SCAN are left out of this comparison, and may differ more. These results aren't independent: the hybrids start from r²SCAN's structures and spins, or from each other's, and try no other charge, and r²SCAN takes HSE06's band edges.", "explaining_quantities": {"about": "These are for the first supercell, and the charges that came out stable, except those whose energy is only an estimate. Each functional relaxes from the last one's structure, and stops once it's predicted to gain under 8 meV more (16 in r²SCAN, after its first step), so distances may be a few hundredths of an Å off its own minimum, or still the last one's. One k-point can split bonds that should be equal, by as much as 6% for a soft centre in a narrow gap, and so a splitting of that size doesn't show a real distortion. A guest's move off its site may be false too. Orbitals are Kohn–Sham ones at the supercell's one k-point, which misses the band edges, and count from that functional's own valence-band top with no correction for the cell's charge, so they aren't transition levels. The nearest atoms needn't all be bonded.", "host_band_edges_on_r²SCAN's_structure_with_the_mean_potentials_aligned": {"r²SCAN": {"valence_band_top_eV": 0.0, "conduction_band_bottom_eV": 4.52}, "HSE06": {"valence_band_top_eV": -0.75, "conduction_band_bottom_eV": 4.7}}, "host_static_permittivity_in_r²SCAN_principal_values": [12.7, 12.7, 12.7], "r²SCAN": {"moments_and_shares": "within VASP's atomic spheres", "by_charge": {"+3": {"is_settled": false, "nearest_atoms_Å": {"O": [1.38, 1.39, 1.39], "Dy": [2.65]}, "largest_move_of_a_host_atom_Å": 0.9, "the_cell's_moment_μB": 0, "highest_filled_orbital": {"eV": -0.1, "percent_on_the_guest": 0}, "lowest_empty_orbital": {"eV": 4.37, "percent_on_the_guest": 1}}, "+2": {"is_settled": false, "nearest_atoms_Å": {"O": [1.37, 1.39, 1.39], "Dy": [2.61]}, "largest_move_of_a_host_atom_Å": 1.03, "percent_of_the_trapped_carrier_on_the_guest": 1}, "+1": {"is_settled": false, "no_atom_moved_in_this_functional": true, "nearest_atoms_Å": {"O": [1.41, 1.41], "Dy": [2.58, 2.61]}, "largest_move_of_a_host_atom_Å": 0.42, "the_cell's_moment_μB": 0, "highest_filled_orbital": {"eV": 1.96, "percent_on_the_guest": 30}, "lowest_empty_orbital": {"eV": 4.45, "percent_on_the_guest": 21}}, "0": {"is_settled": false, "no_atom_moved_in_this_functional": true, "nearest_atoms_Å": {"O": [1.48, 1.48], "Dy": [2.49, 2.52]}, "largest_move_of_a_host_atom_Å": 0.41, "the_cell's_moment_μB": 1, "moment_on_the_guest_μB": 0.17, "highest_filled_orbital": {"eV": 3.5, "percent_on_the_guest": 24}, "lowest_empty_orbital": {"eV": 4.6, "percent_on_the_guest": 15}}, "-2": {"is_settled": false, "nearest_atoms_Å": {"O": [1.44], "Dy": [2.35, 2.36, 2.38]}, "largest_move_of_a_host_atom_Å": 1.78, "the_cell's_moment_μB": 1, "moment_on_the_guest_μB": 0.21, "highest_filled_orbital": {"eV": 3.44, "percent_on_the_guest": 22}, "lowest_empty_orbital": {"eV": 4.6, "percent_on_the_guest": 16}}}}, "HSE06": {"moments_and_shares": "Hirshfeld's and Voronoi's, in our DFT code", "by_charge": {"+3": {"nearest_atoms_Å": {"O": [1.38, 1.38, 1.38], "Dy": [2.64]}, "largest_move_of_a_host_atom_Å": 0.9, "the_cell's_moment_μB": 0, "highest_filled_orbital": {"eV": -0.11, "percent_on_the_guest": 0}, "lowest_empty_orbital": {"eV": 5.36, "percent_on_the_guest": 1}}, "+1": {"nearest_atoms_Å": {"O": [1.4, 1.4], "Dy": [2.58, 2.59]}, "largest_move_of_a_host_atom_Å": 0.42, "the_cell's_moment_μB": 0, "highest_filled_orbital": {"eV": 2.1, "percent_on_the_guest": 46}, "lowest_empty_orbital": {"eV": 5.43, "percent_on_the_guest": 32}}, "0": {"nearest_atoms_Å": {"O": [1.48, 1.48], "Dy": [2.5, 2.5]}, "largest_move_of_a_host_atom_Å": 0.41, "the_cell's_moment_μB": 1, "moment_on_the_guest_μB": 0.27, "highest_filled_orbital": {"eV": 3.83, "percent_on_the_guest": 38}, "lowest_empty_orbital": {"eV": 5.45, "percent_on_the_guest": 28}}, "-1": {"nearest_atoms_Å": {"O": [1.56, 1.57], "Dy": [2.44, 2.47]}, "largest_move_of_a_host_atom_Å": 0.41, "the_cell's_moment_μB": 0, "highest_filled_orbital": {"eV": 4.0, "percent_on_the_guest": 37}, "lowest_empty_orbital": {"eV": 5.93, "percent_on_the_guest": 1}}, "-2": {"nearest_atoms_Å": {"O": [1.44], "Dy": [2.35, 2.36, 2.38]}, "largest_move_of_a_host_atom_Å": 1.78, "the_cell's_moment_μB": 1, "moment_on_the_guest_μB": 0.33, "highest_filled_orbital": {"eV": 3.9, "percent_on_the_guest": 41}, "lowest_empty_orbital": {"eV": 5.58, "percent_on_the_guest": 32}}, "-3": {"nearest_atoms_Å": {"O": [1.5], "Dy": [2.29, 2.35, 2.39]}, "largest_move_of_a_host_atom_Å": 1.88, "the_cell's_moment_μB": 0, "highest_filled_orbital": {"eV": 4.11, "percent_on_the_guest": 38}, "lowest_empty_orbital": {"eV": 5.97, "percent_on_the_guest": 0}}}}, "DD-RSH-CAM": {"moments_and_shares": "Hirshfeld's and Voronoi's, in our DFT code", "by_charge": {"+3": {"nearest_atoms_Å": {"O": [1.36, 1.38, 1.38], "Dy": [2.64]}, "largest_move_of_a_host_atom_Å": 0.91, "the_cell's_moment_μB": 0, "highest_filled_orbital": {"eV": -0.11, "percent_on_the_guest": 0}, "lowest_empty_orbital": {"eV": 6.65, "percent_on_the_guest": 1}}, "+2": {"nearest_atoms_Å": {"O": [1.35, 1.37, 1.37], "Dy": [2.61]}, "largest_move_of_a_host_atom_Å": 1.04, "the_cell's_moment_μB": 1, "moment_on_the_guest_μB": 0.0, "highest_filled_orbital": {"eV": 4.28, "percent_on_the_guest": 0}, "lowest_empty_orbital": {"eV": 6.77, "percent_on_the_guest": 1}}, "+1": {"nearest_atoms_Å": {"O": [1.4, 1.39], "Dy": [2.58, 2.6]}, "largest_move_of_a_host_atom_Å": 0.42, "the_cell's_moment_μB": 0, "highest_filled_orbital": {"eV": 2.56, "percent_on_the_guest": 48}, "lowest_empty_orbital": {"eV": 6.91, "percent_on_the_guest": 30}}, "0": {"nearest_atoms_Å": {"O": [1.48, 1.48], "Dy": [2.5, 2.51]}, "largest_move_of_a_host_atom_Å": 0.41, "the_cell's_moment_μB": 1, "moment_on_the_guest_μB": 0.28, "highest_filled_orbital": {"eV": 4.34, "percent_on_the_guest": 40}, "lowest_empty_orbital": {"eV": 6.89, "percent_on_the_guest": 27}}, "-1": {"nearest_atoms_Å": {"O": [1.55, 1.56], "Dy": [2.44, 2.48]}, "largest_move_of_a_host_atom_Å": 0.42, "the_cell's_moment_μB": 0, "highest_filled_orbital": {"eV": 4.56, "percent_on_the_guest": 38}, "lowest_empty_orbital": {"eV": 7.25, "percent_on_the_guest": 1}}, "-2": {"nearest_atoms_Å": {"O": [1.44], "Dy": [2.36, 2.37, 2.38]}, "largest_move_of_a_host_atom_Å": 1.78, "the_cell's_moment_μB": 1, "moment_on_the_guest_μB": 0.33, "highest_filled_orbital": {"eV": 4.47, "percent_on_the_guest": 42}, "lowest_empty_orbital": {"eV": 7.01, "percent_on_the_guest": 28}}, "-3": {"nearest_atoms_Å": {"O": [1.49], "Dy": [2.3, 2.35, 2.39]}, "largest_move_of_a_host_atom_Å": 1.89, "the_cell's_moment_μB": 0, "highest_filled_orbital": {"eV": 4.66, "percent_on_the_guest": 39}, "lowest_empty_orbital": {"eV": 7.28, "percent_on_the_guest": 0}}}}}, "structure": {"host": {"relaxed_in": "r²SCAN", "relaxed_by": "VASP 6.6.1", "cell": {"a": 10.599}, "sites": [["Dy", "8a", 0, 0, 0], ["Dy", "24d", 0.2823, 0, 0.25], ["O", "48e", 0.0986, 0.1412, 0.6295]], "starting_structure": "a calculated one from the Materials Project"}, "defect_in_r²SCAN": {"supercell_vectors_Å": [[0.0, 0.0, -10.599], [0.0, 10.599, 0.0], [10.599, 0.0, 0.0]], "the_16_nearest_atoms_from_the_guest_by_charge_Å": {"+3, not settled": [["O", 0.69, 0.63, -1.01], ["O", 0.51, -1.15, 0.58], ["O", -1.12, 0.6, 0.57], ["Dy", -0.37, -0.36, 2.6], ["Dy", 2.53, -0.75, -0.72], ["Dy", -0.5, 2.59, -0.78], ["O", -1.83, -1.64, -1.7], ["O", -1.75, 1.27, -2.17], ["Dy", -0.4, -0.38, -3.01], ["O", 1.07, -1.9, -2.16], ["Dy", -3.1, -0.04, -0.75], ["Dy", -0.35, -3.08, -0.75], ["O", 0.96, 3.38, 0.78], ["O", 1.01, 1.27, 3.22], ["O", 3.49, 0.94, 0.32], ["Dy", 2.61, 2.31, 1.97]], "+2, not settled": [["O", 0.69, 0.64, -0.99], ["O", 0.51, -1.16, 0.56], ["O", -1.11, 0.62, 0.57], ["Dy", -0.31, -0.3, 2.58], ["Dy", -0.39, 2.62, -0.84], ["Dy", 2.62, -0.59, -0.88], ["O", -1.73, -1.57, -1.77], ["O", -1.65, 1.34, -2.24], ["Dy", -0.28, -0.3, -3.07], ["O", 1.16, -1.85, -2.21], ["Dy", -3.01, 0.02, -0.82], ["Dy", -0.26, -3.02, -0.81], ["O", 1.09, 1.34, 3.13], ["O", 1.05, 3.45, 0.72], ["O", 3.57, 1.01, 0.32], ["O", 1.23, -1.56, 3.52]], "+1, not settled": [["O", 0.51, -1.17, 0.59], ["O", -1.14, 0.55, 0.62], ["Dy", -0.22, -0.24, 2.56], ["Dy", -0.02, 2.44, -0.92], ["Dy", 2.48, -0.41, -0.9], ["O", 1.57, 1.17, -2.15], ["O", -1.69, -1.5, -1.87], ["Dy", -2.9, 0.09, -0.89], ["Dy", -0.22, -2.93, -0.88], ["O", -1.53, 1.41, -2.27], ["Dy", -0.13, -0.17, -3.11], ["O", 1.2, -1.8, -2.26], ["O", 1.2, 1.42, 3.01], ["O", 1.22, 3.52, 0.65], ["O", 3.66, 1.11, 0.22], ["O", -1.6, -1.87, 3.1]], "0, not settled": [["O", 0.58, -1.23, -0.58], ["O", 0.6, 0.42, 1.29], ["Dy", 2.48, -0.22, 0.17], ["Dy", -0.88, -0.05, -2.36], ["Dy", -0.87, 2.36, 0.4], ["O", -2.15, 1.52, -1.17], ["Dy", -0.91, -0.29, 2.89], ["Dy", -0.91, -2.92, -0.09], ["O", -1.93, -1.81, 1.53], ["Dy", -3.09, -0.19, 0.17], ["O", -2.31, -1.59, -1.42], ["O", -2.31, 1.15, 1.82], ["O", 3.06, 1.16, -1.47], ["O", 0.64, 1.17, -3.55], ["O", 0.18, 3.64, -1.11], ["O", 3.06, -1.63, 1.84]], "-2, not settled": [["O", -0.33, -0.48, 1.32], ["Dy", 1.17, 0.84, -1.85], ["Dy", 1.32, -1.9, 0.46], ["Dy", -2.01, 0.95, 0.86], ["Dy", -1.43, -1.4, -1.85], ["O", -0.35, 2.09, 1.97], ["O", 2.86, -0.54, -0.9], ["O", 2.35, -0.7, 2.02], ["O", -3.11, -0.61, -0.5], ["O", -0.31, -3.09, -0.88], ["O", 0.12, -0.63, -3.28], ["Dy", 0.98, 0.73, 3.15], ["O", 2.29, 2.43, -0.57], ["Dy", 3.46, 0.86, 0.71], ["O", -2.74, 2.3, -0.88], ["O", 0.17, -3.09, 2.01]]}}}, "notes": {"on all the methods": ["Charges from +3 to −3 were calculated, in a supercell of 80 atoms whose images lie 10.6 Å apart. There, at one mean-value k-point, away from Γ, VASP relaxed 131 defect structures with PBEsol, and then, with r²SCAN, the best at each charge that the defect held. A relaxation stops, often at its first step in the second functional, once it is predicted to gain under 4 meV more in the first or 8 meV in the second (16 after its first step), and that gain is counted. One that runs out of steps may have up to 50 meV left. The size correction (after Kumagai and Oba) uses a static permittivity of 12.7. Of the structures in PBEsol, 84 began from random places, at charges of +3, +2, +1, 0, −1, −2 and −3. Where PBEsol left other forms near the best there, the lowest few were relaxed in r²SCAN too. Last, seven in PBEsol began from the best structure of a nearby charge. That stage, with its finds carried to nearby charges, lowered the first supercell's own state by 0.33 eV at −2 and 0.43 eV at −3.", "Only its likeliest places and some random ones were calculated, so a lower one may have been missed.", "A guest that takes a host atom's site, and leaves that atom between the others, can count as this defect too, but the search often misses such forms. The values aren't compared with those of the two as separate defects, which may cost less.", "At a charge of −2 it has in effect taken one O's site in the first supercell, so the atom without a site is the host's.", "Only the nearest neighbours are listed, so longer bonds may be left out.", "Every value leaves out spin–orbit coupling, which in r²SCAN narrows the host's gap by 0.02 eV (0%).", "The host was relaxed with its symmetry kept. On a coarser k-mesh that both codes took, VASP's gap with the supercell's PAW files differs from our DFT code's in HSE06 by +0.041 eV (+0.7%), and in DD-RSH-CAM by +0.044 eV (+0.7%). The conduction-band bottom is set by our DFT code's gap, so depths below it from VASP's cells would change by as much against VASP's own.", "DD-RSH-CAM's share of exact exchange comes from the electronic permittivity in r²SCAN, and wasn't made self-consistent. Fitted to the screening in the random-phase approximation on r²SCAN's bands, its inverse range is 1.41 Å⁻¹.", "The search can still miss a lower structure. In 91 settled defects of a random sample, twelve further random starting structures at each charge that they held lowered the least energy at some Fermi level by over 0.1 eV in 11, in r²SCAN's first supercell. The median of those falls was 0.4 eV (17% of the gap), and the largest 1.9 eV. Counting unstable charges too, 27 of 424 states fell by over 0.1 eV. This record's values include no such further random structures.", "Our DFT code ran the hybrids, and any G₀W₀, on VASP's lattice, where its own r²SCAN has this crystal under a pressure of 3.3 GPa. ", "At a charge of −2 and −3, the stage with random starts replaced the search's earlier state, for a gain of under 0.5 eV. That earlier state didn't go on to any larger supercell or hybrid, where it could be the lower. ", "To scale any error here, 0.1 eV is 1.8% of this crystal's gap in HSE06. The tests and other runs of ours that the methods' notes cite mostly used earlier builds of the programs."], "on r²SCAN": ["Aligned by the mean electrostatic potential, HSE06's valence-band top lies 0.75 eV below r²SCAN's, and its conduction-band bottom 0.18 eV above r²SCAN's, whose gap is 4.52 eV with the supercell's settings. The 4f electrons of Dy are held in the core, so any band edge, level or trapping that they would bring is left out. Unless it is said below, a deep level stays put while those edges move, so its depth changes by that edge's shift.", "With r²SCAN, VASP also relaxed the states that are stable or nearly so in a larger supercell, of 160 atoms whose images lie 15.0 Å apart, and corrected them likewise. That changed their energies by +0.06 eV at +3, +0.03 eV at +2, 0.00 eV at +2 with the electron trapped, +0.01 eV at +1, −0.03 eV at 0, −0.05 eV at −1, −0.05 eV at −2 and −0.03 eV at −3. The results include those changes, while the structures and the relaxation that follows a capture are the first cell's. Any other charge takes the change of the nearest one that was repeated without a trapped carrier. Counting from the valence-band top, the first cell alone gave (+3/+2) at 3.76 eV; (+2/+1) unsettled at 3.99 eV; (+1/0) at 4.54 eV; (0/−2) at 4.91 eV. Not all of that is settled.", "The charges' crossing (+3/+1) lies 3.85 eV above the valence-band top. The level (0/−2) takes more than one electron at once, but there the charge −1 lies 0.01 eV higher, so near that a negative U isn't shown.", "At a charge of +3, it has 3 O at 1.39 Å, and one O atom has moved 0.9 Å towards it. At a charge of +1, it has 2 O at 1.41 Å. At a charge of 0, with one unpaired electron, it has 2 O at 1.48 Å. At a charge of −2, with one unpaired electron and 65% of the atoms' spin on one B and two Dy, it has 1 O at 1.44 Å, and one O atom has moved 1.8 Å off its site. At a charge of +2 the defect has the localised electron. It is shared by two Dy, which close from 4.23 to 4.03 Å and hold 28% of its orbital each.", "The following capture's numbers are only for information, and aren't settled, since the energy of one of its two charges isn't. At a charge of +2 the defect can capture a hole from the valence-band top, which frees 3.70 eV. The atoms then move, by 3.3 amu^½ Å in mass-weighted distance, and give 1.03 eV to phonons, so the emission peaks at 2.67 eV. Of that relaxation, 0.34 eV is the correction for the cell's size, mostly for the ions' polarisation beyond it. The motion and its forces are only those within the cell. By the forces that set off that motion, the phonons' mean energy is 48 meV, and so the Huang–Rhys factor is 21. That makes the band 0.52 eV wide at half its height in the cold, and 0.61 eV at 300 K. The two states' parabolas cross 1.7 eV up, which is the classical barrier to capture without light. Any error in HSE06's gap passes into these energies.", "At a charge of +2 the electron is loosely trapped. In our tests such ones came out up to 1.1 eV deeper than in HSE06, so that charge's energy and levels aren't settled. That charge may be the lowest in mid-gap, so the energy there isn't settled.", "These numbers aren't settled, and are only for information. The charges that came out stable are +3, +2, +1, 0 and −2. With the Fermi level at the valence-band top, the formation energy came out at −4.96 eV at a charge of +2. A localised carrier's energy is from an orbital of the distorted cell without it, and moves with its band edge from r²SCAN to HSE06. Counted from the valence-band top, the runs put the level (+3/+2) at 3.70 eV and the level (+2/+1) at 4.00 eV. In mid-gap the formation energy came out at −0.49 eV.", "HSE06 often makes so wide a gap too narrow, by a few tenths of an eV or, in the widest, by over 2 eV, so levels may lie further from one edge or both than is given, and one just inside the true gap may be missed. The edges' error also passes into the formation energies of charged states, and of those with a shallow or localised carrier.", "The formation energies count from the elements at 0 K, and not from a real growth, since a compound that limits that is held out so that predictions can be checked on it. So they don't tell how readily the defect forms, and may be below zero."], "on HSE06": ["Our DFT code then relaxed the perfect cell and eight of the defect's structures in HSE06, on the same lattice. The perfect cell's atoms hardly moved. The valence-band top and the gap of 5.46 eV are HSE06's by our DFT code for the crystal's own cell, whose atoms were relaxed likewise, but on a k-mesh and with its symmetry kept. That widened the gap by 0.01 eV. The 4f electrons of Dy are held in the core, so any band edge, level or trapping that they would bring is left out.", "At each structure's end our DFT code searched for a lower electronic state, with the net spin free. The atoms were held in that search, so it can miss a state that is lower only once they have moved. For the states that count it found none more than 0.03 eV lower.", "With r²SCAN, VASP also relaxed the states that are stable or nearly so in a larger supercell, of 160 atoms whose images lie 15.0 Å apart, and corrected them likewise. That changed their energies by +0.06 eV at +3, 0.00 eV at +2, +0.01 eV at +1, −0.03 eV at 0, −0.05 eV at −1, −0.05 eV at −2 and −0.03 eV at −3. HSE06 wasn't run in that cell, and its energies at those charges are given the same changes. Any other charge takes the change of the nearest one that was repeated without a trapped carrier. Where its own electron is spread and not trapped, that state takes the change of the one without it.", "As the Fermi level rises through the gap, the defect's charge goes from +3 to +1, then 0, then −1, then −2, then −3. (+3/+1) lies 3.89 eV above the valence-band top and 1.57 eV below the conduction-band bottom. It takes more than one electron at once, but there the charge +2 lies 0.04 eV higher, so near that a negative U isn't shown. (+1/0) lies 4.54 eV above the valence-band top and 0.93 eV below the conduction-band bottom. (0/−1) lies 4.87 eV above the valence-band top and 0.59 eV below the conduction-band bottom. (−1/−2) lies 5.05 eV above the valence-band top and 0.41 eV below the conduction-band bottom. (−2/−3) lies 5.45 eV above the valence-band top and 0.01 eV below the conduction-band bottom.", "Counting from the valence-band top, the study from r²SCAN's energies, in HSE06's gap of 5.45 eV on r²SCAN's structure, has (+3/+2) at 3.70 eV; (+2/+1) unsettled at 4.00 eV; (+1/0) at 4.51 eV; (0/−2) at 4.90 eV. That study's energy at a charge of +2 isn't plain r²SCAN's, whose self-interaction tends to spread a carrier. The trapped electron's energy is taken from its orbital, as calculated in the same structure without that carrier. Not all of that study's levels are settled.", "At a charge of +3, it has 3 O at 1.38 Å, and one O atom has moved 0.9 Å towards it. At a charge of +1, it has 2 O at 1.40 Å. At a charge of 0, with one unpaired electron, it has 2 O at 1.48 Å. At a charge of −1, it has 2 O at 1.57 Å. At a charge of −2, with one unpaired electron and 47% of the atoms' spin on one B and one Dy, it has 1 O at 1.44 Å, and one O atom has moved 1.8 Å off its site.", "The defect's own relaxation in HSE06 gained 0.01 eV at +3, 0.01 eV at +2, 0.01 eV at +1, 0.01 eV at 0, 0.01 eV at −1, 0.01 eV at −2 and 0.02 eV at −3. With self-interaction taken out, the study in r²SCAN traps an electron 1.75 eV from the conduction-band bottom, at a charge of +2. Methods can differ by half an eV or more on such a carrier, even on one structure.", "The following capture's numbers are only for information, and aren't settled, since one of its two states isn't counted as stable. At a charge of +1 the defect can capture a hole from the valence-band top, which frees 3.85 eV. The atoms then move, by 9.3 amu^½ Å in mass-weighted distance, and give 2.42 eV to phonons, so the emission peaks at 1.43 eV. Of that relaxation, 0.30 eV is the correction for the cell's size, mostly for the ions' polarisation beyond it. The motion and its forces are only those within the cell. Any error in HSE06's gap passes into these energies. So this capture's relaxation probably includes a step from one well to another, which one pair of parabolas doesn't describe, and no phonon energy, Huang–Rhys factor, barrier or width is given. This capture is at the level (+2/+1), 3.85 eV above the valence-band top and 1.61 eV below the conduction-band bottom. That isn't among the levels above, since the state at a charge of +2 misses being stable by 0.04 eV where it comes nearest. In that state, with one unpaired electron and 50% of the atoms' spin on two Dy, it has 3 O at 1.38 Å, and one O atom has moved 1.0 Å towards it.", "That near the conduction-band bottom, and at so high a charge, (−2/−3) may not lie in the gap at all, given the error of the correction for the cell's size.", "The charge −1 is stable by only 0.09 eV, which is within this method's error, so it may not be stable at all. HSE06 often makes so wide a gap too narrow, by a few tenths of an eV or, in the widest, by over 2 eV, so levels may lie further from one edge or both than is given, and one just inside the true gap may be missed."], "on DD-RSH-CAM": ["Our DFT code then relaxed the perfect cell and eight of the defect's structures in DD-RSH-CAM, on the same lattice. The perfect cell's atoms hardly moved. The valence-band top and the gap of 6.73 eV are DD-RSH-CAM's by our DFT code for the crystal's own cell, whose atoms were relaxed likewise, but on a k-mesh and with its symmetry kept. That narrowed the gap by 0.01 eV. The 4f electrons of Dy are held in the core, so any band edge, level or trapping that they would bring is left out. DD-RSH-CAM's share of exact exchange falls from 100% at short range to 25% at long range, which is the inverse of the crystal's electronic permittivity, and is half way between at 0.3 Å.", "At each structure's end our DFT code searched for a lower electronic state, with the net spin free. The atoms were held in that search, so it can miss a state that is lower only once they have moved. For the states that count it found none more than 0.03 eV lower.", "With r²SCAN, VASP also relaxed the states that are stable or nearly so in a larger supercell, of 160 atoms whose images lie 15.0 Å apart, and corrected them likewise. That changed their energies by +0.06 eV at +3, 0.00 eV at +2, +0.01 eV at +1, −0.03 eV at 0, −0.05 eV at −1, −0.05 eV at −2 and −0.03 eV at −3. DD-RSH-CAM wasn't run in that cell, and its energies at those charges are given the same changes. Any other charge takes the change of the nearest one that was repeated without a trapped carrier. Where its own electron is spread and not trapped, that state takes the change of the one without it.", "As the Fermi level rises through the gap, the defect's charge goes from +3 to +2, then +1, then 0, then −1, then −2, then −3. (+3/+2) lies 4.80 eV above the valence-band top and 1.92 eV below the conduction-band bottom. (+2/+1) lies 5.08 eV above the valence-band top and 1.65 eV below the conduction-band bottom. (+1/0) lies 5.56 eV above the valence-band top and 1.16 eV below the conduction-band bottom. (0/−1) lies 5.92 eV above the valence-band top and 0.81 eV below the conduction-band bottom. (−1/−2) lies 6.03 eV above the valence-band top and 0.70 eV below the conduction-band bottom. (−2/−3) lies 6.46 eV above the valence-band top and 0.26 eV below the conduction-band bottom.", "Counting from the valence-band top, the study from r²SCAN's energies, in HSE06's gap of 5.5 eV, has (+3/+2) at 3.70 eV; (+2/+1) unsettled at 4.00 eV; (+1/0) at 4.51 eV; (0/−2) at 4.90 eV. That puts (+3/+2) 1.75 eV, (+1/0) 0.94 eV and (0/−2) 0.55 eV below HSE06's conduction-band bottom. That study's energy at a charge of +2 isn't plain r²SCAN's, whose self-interaction tends to spread a carrier. The trapped electron's energy is taken from its orbital, as calculated in the same structure without that carrier. Not all of that study's levels are settled.", "At a charge of +3, it has 3 O at 1.37 Å, and one O atom has moved 0.9 Å towards it. At a charge of +2, with one unpaired electron and 50% of the atoms' spin on two Dy, it has 3 O at 1.35 to 1.37 Å, and one O atom has moved 1.0 Å towards it. At a charge of +1, it has 2 O at 1.39 Å. At a charge of 0, with one unpaired electron, it has 2 O at 1.48 Å. At a charge of −1, it has 2 O at 1.56 Å.", "The defect's own relaxation in DD-RSH-CAM gained 0.04 eV at +3, 0.05 eV at +2, 0.03 eV at +1, 0.01 eV at 0, 0.02 eV at −1, 0.01 eV at −2 and 0.02 eV at −3. With self-interaction taken out, the study in r²SCAN traps an electron 1.75 eV from the conduction-band bottom, at a charge of +2. Methods can differ by half an eV or more on such a carrier, even on one structure.", "At a charge of +2 the defect can capture a hole from the valence-band top, which frees 4.80 eV. The atoms then move, by 3.3 amu^½ Å in mass-weighted distance, and give 0.99 eV to phonons, so the emission peaks at 3.82 eV. Of that relaxation, 0.22 eV is the correction for the cell's size, mostly for the ions' polarisation beyond it. The motion and its forces are only those within the cell. By the forces that set off that motion, the phonons' mean energy is 51 meV, and so the Huang–Rhys factor is 19. That makes the band 0.53 eV wide at half its height in the cold, and 0.61 eV at 300 K. The two states' parabolas cross 3.7 eV up, which is the classical barrier to capture without light. Any error in DD-RSH-CAM's gap passes into these energies. Stiff modes rule the phonons' mean energy, so the Huang–Rhys factor is a lower bound. This hybrid's light, as it's calculated here, wasn't checked against measurement.", "That near the conduction-band bottom, and at so high a charge, (−2/−3) may not lie in the gap at all, given the error of the correction for the cell's size.", "The charge −1 is stable by only 0.06 eV, which is within this method's error, so it may not be stable at all. In our tests on oxides of Zn, Cd or main-group metals, DD-RSH-CAM's gap was usually wider than the measured one, in nine of them by 0.7 eV on average. So this gap may be too wide, and levels may lie nearer one edge or both than is given."]}, "run_times": ["HSE06 single point, with a search for lower states, in our DFT code, 2 runs (80 to 81 atoms): 390 to 873 s each on 8 vCPUs (AMD EPYC, Intel Xeon).", "HSE06 relaxation, with a search for lower states, in our DFT code, 10 runs (80 to 81 atoms): 262 to 1,917 s each on 8 vCPUs (AMD EPYC, Intel Xeon).", "HSE06 band edges of the host in our DFT code (40 atoms): 62 s on 16 vCPUs (AMD EPYC).", "HSE06 relaxation of the host's own cell in our DFT code (40 atoms): 125 s on 8 vCPUs (AMD EPYC).", "HSE06 band edges of the host in our DFT code (40 atoms): 200 s on 8 vCPUs (Intel Xeon).", "DD-RSH-CAM single point, with a search for lower states, in our DFT code, 2 runs (80 to 81 atoms): 222 to 574 s each on 8 vCPUs (AMD EPYC).", "DD-RSH-CAM relaxation, with a search for lower states, in our DFT code, 9 runs (80 to 81 atoms): 232 to 6,133 s each on 8 vCPUs (AMD EPYC, Intel Xeon).", "DD-RSH-CAM band edges of the host in our DFT code (40 atoms): 78 s on 16 vCPUs (AMD EPYC).", "DD-RSH-CAM relaxation of the host's own cell in our DFT code (40 atoms): 244 s on 8 vCPUs (AMD EPYC).", "DD-RSH-CAM band edges of the host in our DFT code (40 atoms): 572 s on 8 vCPUs (Intel Xeon).", "HSE06 single point of a reference in our DFT code (12 atoms): 20 s on 8 vCPUs (AMD EPYC).", "r²SCAN single point, with a search for lower states, in our DFT code, 6 runs (80 to 81 atoms): 59 to 334 s each on 8 vCPUs (AMD EPYC, Intel Xeon).", "r²SCAN single point of a reference in our DFT code (12 atoms): 4 s on 8 vCPUs (AMD EPYC).", "G₀W₀ of the host in our DFT code (40 atoms): 27 s on 16 vCPUs (Intel Xeon).", "G₀W₀ of a doped supercell in our DFT code (81 atoms): 462 s on 16 vCPUs (Intel Xeon)."]}